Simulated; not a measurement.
{"formula": "HgIn2Se3S", "space_group": "P1", "property": "electric field gradients and quadrupole couplings", "method": {"name": "r²SCAN+rVV10", "program": "dft", "known_error": "These runs use's own PAW data, which differ from the ground state's."}, "notes": ["The gradients are for atoms at rest. Vzz is the tensor's principal value of largest size. A coupling is the size of eQVzz/h, for the isotope's tabulated quadrupole moment Q (Stone, IAEA, INDC(NDS)-0833, 2021). A site's number counts its element's sites in the structure's order.", "Spin–orbit coupling is left out, which can move the gradients at and beside Hg and In. In our tests it moved some heavy elements' by next to nothing, and Bi's in Bi₂Se₃ by over half.", "We haven't compared a gradient at Hg with measurement, so the known error doesn't cover it.", "The remaining notes are on the crystal's structure and ground state.", "Without spin–orbit coupling, a narrow gap in r²SCAN+rVV10 of a compound of Sb, Te, Hg or Tl can be too wide as well as too narrow."], "structure": {"cell": {"a": 5.815, "b": 5.837, "c": 7.047, "alpha": 65.5, "beta": 65.67, "gamma": 89.54}, "sites": [["Hg", "1a", 0, 0, 0], ["In", "1a", 0.2484, 0.7509, 0.5065], ["In", "1a", 0.4924, 0.5039, 1.0007], ["Se", "1a", 0.0859, 0.1399, 0.2827], ["Se", "1a", 0.6266, 0.5799, 0.2812], ["Se", "1a", 0.8568, 0.3732, 0.7209], ["S", "1a", 0.3952, 0.8861, 0.7366]], "relaxed_in": "r²SCAN+rVV10", "starting_structure": "a calculated one from the Open Quantum Materials Database"}, "values": {"sites": {"Hg": {"Vzz_1e21_V_per_m2": 2.3, "asymmetry": 0.36, "Vzz_axis": "at 50° to its shortest bond (to S)", "isotope": "201Hg", "quadrupole_coupling_size_MHz": 21.6, "highest_NQR_line_MHz": 11.0}, "In1": {"Vzz_1e21_V_per_m2": 3.19, "asymmetry": 0.01, "isotope": "115In", "quadrupole_coupling_size_MHz": 59.6, "highest_NQR_line_MHz": 9.93}, "In2": {"Vzz_1e21_V_per_m2": -2.7, "asymmetry": 0.49, "isotope": "115In", "quadrupole_coupling_size_MHz": 50.4, "highest_NQR_line_MHz": 8.23}, "Se1": {"Vzz_1e21_V_per_m2": -12.7, "asymmetry": 0.36}, "Se2": {"Vzz_1e21_V_per_m2": -13.1, "asymmetry": 0.46}, "Se3": {"Vzz_1e21_V_per_m2": -12.8, "asymmetry": 0.32}, "S": {"Vzz_1e21_V_per_m2": -7.9, "asymmetry": 0.32, "isotope": "33S", "quadrupole_coupling_size_MHz": 13.3, "highest_NQR_line_MHz": 6.74}}}, "ground_state": {"method": "r²SCAN+rVV10", "program": "dft", "energy_above_hull_meV_per_atom": 16, "magnetic_order": "none"}, "run_times": {"this_property": ["r²SCAN+rVV10 single point with electric field gradients (7 atoms, 240 k-points): 78 s on 4 vCPUs (Intel Xeon)."]}}